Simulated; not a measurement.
{"series": "Y adatoms on faces of Pt", "what_changes": "the face", "about": "These values are gathered from the members' own records, and the series may have further members that aren't given here. A pair of members is compared in the methods that have both. The methods disagree on it if two put it in opposite orders, each by more than any stated margin, and it's otherwise too close to tell if one is within that margin. Signs are counted likewise. A percentage is null where the mean size is within the margin. Agreement between methods doesn't show that they're right.", "quantities": [{"quantity": "barrier for hopping, in the easiest direction, in eV", "methods_and_checks": ["Plane-wave PAW in the DFT code. Sites and paths were searched on a learned potential that was corrected to each member's first method, and were converged in every semilocal one, while any hybrid's values are single points. A barrier for hopping is the highest saddle on the lowest route that was found from the adatom's lowest site to a copy of it, less that site's energy. On flat faces, mostly of metals, r²SCAN+rVV10's barriers have a median error of 26% against 87 measurements, which misses our mark of 20%."], "members": [{"member": "Pt(100)", "r²SCAN+rVV10": 0.887, "PBEsol": 0.883, "RPBE": 0.824}, {"member": "Pt(111)", "note": "Its own record lists a doubt.", "r²SCAN+rVV10": 0.145, "PBEsol": 0.156, "RPBE": 0.136}], "agreement": {"margin": 0.02, "all methods": {"on_each_member's_sign": {"agree": 2, "disagree": 0}, "on_each_pair's_order": {"agree": 1, "disagree": 0}}, "PBEsol against r²SCAN+rVV10": {"on_each_member's_sign": {"agree": 2, "disagree": 0}, "on_each_pair's_order": {"agree": 1, "disagree": 0}, "mean_difference": 0.0035, "mean_absolute_difference_as_percent_of_the_mean_size": 1.5, "mean_absolute_difference_in_changes_between_members_as_percent_of_their_mean_size": 2.0}, "RPBE against r²SCAN+rVV10": {"on_each_member's_sign": {"agree": 2, "disagree": 0}, "on_each_pair's_order": {"agree": 1, "disagree": 0}, "mean_difference": -0.036, "mean_absolute_difference_as_percent_of_the_mean_size": 7.0, "mean_absolute_difference_in_changes_between_members_as_percent_of_their_mean_size": 7.3}}}, {"quantity": "adsorption energy, in eV", "methods_and_checks": ["Plane-wave PAW in the DFT code. Sites and paths were searched on a learned potential that was corrected to each member's first method, and were converged in every semilocal one, while any hybrid's values are single points. An adsorption energy is from the clean slab and the free atom, and is negative where the atom binds. Against 26 measured adsorption energies of metal atoms, nearly all on metals, r²SCAN+rVV10's median error is 26% (0.53 eV; always guessing the measured median gives 15%), and it binds too strongly in 21. That misses our mark of 10%."], "members": [{"member": "Pt(100)", "r²SCAN+rVV10": -8.357, "PBEsol": -8.356, "RPBE": -7.21}, {"member": "Pt(111)", "note": "Its own record lists a doubt.", "r²SCAN+rVV10": -7.581, "PBEsol": -7.575, "RPBE": -6.56}], "agreement": {"margin": 0.02, "all methods": {"on_each_member's_sign": {"agree": 2, "disagree": 0}, "on_each_pair's_order": {"agree": 1, "disagree": 0}}, "PBEsol against r²SCAN+rVV10": {"on_each_member's_sign": {"agree": 2, "disagree": 0}, "on_each_pair's_order": {"agree": 1, "disagree": 0}, "mean_difference": 0.0035, "mean_absolute_difference_as_percent_of_the_mean_size": 0.0, "mean_absolute_difference_in_changes_between_members_as_percent_of_their_mean_size": 0.6}, "RPBE against r²SCAN+rVV10": {"on_each_member's_sign": {"agree": 2, "disagree": 0}, "on_each_pair's_order": {"agree": 1, "disagree": 0}, "mean_difference": 1.08, "mean_absolute_difference_as_percent_of_the_mean_size": 13.6, "mean_absolute_difference_in_changes_between_members_as_percent_of_their_mean_size": 16.2}}}]}